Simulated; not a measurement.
{"material": "amorphous Si₅₈B₃₃Zn₉ oxide", "family": "silicate glasses and oxynitrides", "design": {"base": "Si", "second": "Zn", "second_percent": 9, "third": "B", "third_percent": 33, "fourth": null, "fourth_percent": 0, "nitrogen": 0}, "nominal_atomic_percent": {"B": 12.02, "O": 63.57, "Si": 21.13, "Zn": 3.28}, "method": "One cell of this glass, which learned potentials quenched from the melt and DFT then relaxed. One cell's values scatter about the glass's. Springs kept the hot anions from pairing. So fast a quench leaves more disorder than a real glass has, and the composition may really crystallise or unmix. VASP then calculated the cells in r²SCAN+rVV10 at one k-point, without spin. A cell counts as relaxed if no force is over 0.15 eV/Å. A learned potential proposes how the ions follow a strain or a field, and directions in which it slides are pinned. That can leave one cell's modulus a fifth too high. The moduli are Voigt's averages, an upper bound. Neighbours are counted within 1.32 times the cation's usual distance to its three nearest anions, and their means are over the cations. The mean bond length averages each kind of bond's median. The formation energy is from the elements' crystals and molecules, whose runs had their own cutoff and k-meshes, with no correction. The electrons' responses are plain r²SCAN's. The spectrum is of independent electrons on a finer mesh, with the empty bands raised by HSE06's shift. Tauc's line is fitted where α is 30,000 to 200,000 per cm, and no gap is given where it ends well below the cells' lowest transitions. The index is at 633 nm, from ε∞ in a finite field, with that spectrum's dispersion.", "check_against_measurements": {"summary": "Against measurements on dense films and bulk glasses of oxides and oxynitrides, this method's mean error, and its root-mean-square error in a change, were: density 1% low and 5% (45 cases); Young's modulus 18% low and 21% (29 cases); index 1% high and 3% (34 cases); dielectric constant κ 3% low and 37% (76 cases); Tauc gap 13% low and 23% (31 cases, and 1 with no value). Over amorphous materials of all sorts, they were 1% high and 2% for 50 bond lengths, and 1% high and 13% for 53 coordination numbers. No formation energy or thermal conductivity was compared.", "properties": {"density": {"bar": "met", "least_change_taken_as_resolved": "12%"}, "Young's modulus": {"bar": "missed, with an error in a change of 21% (23% among films), against a bar of 11% and 64% for predicting no change", "least_change_taken_as_resolved": "26%"}, "refractive index": {"bar": "missed, with an error in a change of 4.1% among films, against a bar of 3.5% and 19% for predicting no change", "least_change_taken_as_resolved": "7%"}, "dielectric constant κ": {"bar": "missed, with an error in a change of 37% (45% among films), against a bar of 15% and 90% for predicting no change", "least_change_taken_as_resolved": "57%"}, "Tauc gap": {"bar": "missed, with an error in a change of 23%, against a bar of 9% and 39% for predicting no change", "least_change_taken_as_resolved": "26%"}, "mean bond length": {"bar": "missed, with an error in a change of 2.7% among films, against a bar of 2% and 22% for predicting no change", "least_change_taken_as_resolved": "4%"}, "mean coordination number": {"bar": "missed, with an error in a change of 13% (15% among films), against a bar of 10% and 69% for predicting no change", "least_change_taken_as_resolved": "17%"}}}, "atoms_in_the_cell": {"B": 12, "O": 63, "Si": 21, "Zn": 3}, "density_g_per_cm3": 2.217, "mean_coordination": 3.694, "mean_bond_length_angstrom": 1.584, "formation_energy_ev_per_atom": -2.737, "static_dielectric_constant": 4.233, "refractive_index": 1.471, "tauc_gap_ev": 6.893, "electronic_dielectric_constant": 2.141, "hse06_gap_between_levels_at_gamma_ev": 6.014, "failures": ["It gave no elastic constants. They came out unstable, which this method's noise can cause."], "structure_from_the_learned_potential": {"cubic_cell_side_angstrom": 11.289, "positions_angstrom": {"B": [[10.222, 1.64, 3.987], [4.975, 3.563, 2.235], [8.031, 1.261, 10.162], [6.014, 7.064, 5.135], [8.759, 10.588, 0.037], [3.505, 7.916, 8.999], [4.427, 10.584, 1.044], [4.196, 10.586, 5.121], [10.604, 3.961, 1.604], [5.609, 8.203, 0.44], [10.922, 5.588, 3.313], [1.377, 2.427, 1.342]], "O": [[0.878, 5.815, 2.692], [4.409, 4.865, 8.011], [0.181, 1.757, 4.558], [4.632, 11.275, 4.048], [4.374, 7.524, 8.034], [6.88, 1.323, 3.616], [5.496, 4.751, 2.574], [10.629, 4.767, 7.206], [6.88, 8.0, 5.639], [3.653, 9.332, 4.98], [7.521, 8.715, 8.164], [5.786, 10.374, 9.132], [4.698, 3.278, 0.878], [1.912, 7.177, 0.71], [9.147, 2.105, 4.711], [5.316, 0.392, 1.665], [0.119, 2.851, 1.588], [1.77, 10.702, 3.884], [10.388, 6.308, 4.277], [4.742, 2.558, 3.118], [1.937, 1.391, 2.023], [3.367, 5.264, 10.977], [1.865, 8.233, 3.179], [10.584, 3.366, 9.418], [4.223, 11.287, 10.997], [5.191, 9.385, 0.935], [8.977, 0.573, 10.923], [6.116, 8.075, 10.439], [3.502, 9.122, 9.61], [3.976, 2.961, 9.77], [1.181, 8.691, 5.665], [10.25, 4.486, 2.807], [11.028, 2.109, 7.178], [9.269, 8.823, 6.064], [2.105, 3.069, 0.371], [6.101, 2.897, 8.282], [2.439, 7.083, 9.33], [8.626, 3.272, 7.594], [8.045, 9.736, 10.53], [11.02, 7.31, 7.497], [0.453, 10.534, 1.69], [0.835, 5.345, 10.329], [1.81, 0.752, 6.473], [4.279, 11.187, 6.337], [9.975, 0.872, 2.881], [9.217, 10.136, 1.254], [8.575, 6.556, 7.149], [5.449, 6.165, 5.992], [3.332, 0.253, 8.644], [10.139, 9.735, 3.746], [3.726, 2.403, 7.213], [10.652, 11.065, 6.03], [5.786, 7.057, 3.798], [3.472, 6.281, 2.644], [9.745, 5.851, 9.431], [5.567, 7.044, 1.182], [7.154, 2.058, 10.769], [7.068, 1.636, 6.281], [3.172, 10.387, 1.672], [8.029, 1.075, 8.779], [10.087, 4.526, 0.47], [8.173, 10.935, 5.073], [2.839, 6.181, 6.327]], "Si": [[5.374, 1.054, 3.137], [4.558, 3.3, 8.276], [2.099, 6.248, 10.694], [0.3, 1.109, 6.055], [9.575, 10.184, 5.216], [1.87, 11.08, 2.289], [3.265, 0.851, 7.149], [2.106, 9.2, 4.454], [7.997, 8.021, 6.797], [9.985, 6.128, 7.837], [4.239, 6.169, 7.064], [3.485, 3.673, 11.131], [10.274, 10.644, 2.362], [4.23, 10.561, 9.547], [10.619, 4.754, 10.264], [7.802, 1.216, 4.917], [5.079, 6.33, 2.543], [10.221, 3.322, 7.826], [2.015, 6.889, 2.323], [6.874, 9.222, 9.557], [7.441, 2.195, 7.756]], "Zn": [[1.504, 7.129, 7.058], [5.512, 1.515, 0.026], [10.869, 7.664, 5.368]]}}, "structure_relaxed_by_dft": {"cubic_cell_side_angstrom": 11.295, "positions_angstrom": {"B": [[10.242, 1.639, 3.974], [4.976, 3.569, 2.245], [8.035, 1.271, 10.176], [5.999, 7.08, 5.131], [8.767, 10.605, 0.039], [3.521, 7.92, 9.016], [4.449, 10.585, 1.058], [4.201, 10.593, 5.131], [10.61, 3.952, 1.606], [5.616, 8.202, 0.436], [10.914, 5.584, 3.327], [1.384, 2.418, 1.345]], "O": [[0.86, 5.827, 2.699], [4.409, 4.869, 8.01], [0.194, 1.748, 4.553], [4.635, 11.293, 4.062], [4.38, 7.524, 8.043], [6.891, 1.328, 3.611], [5.485, 4.76, 2.594], [10.625, 4.767, 7.192], [6.869, 8.009, 5.65], [3.66, 9.336, 4.984], [7.54, 8.731, 8.166], [5.787, 10.383, 9.13], [4.702, 3.291, 0.885], [1.895, 7.186, 0.715], [9.161, 2.109, 4.692], [5.333, 0.387, 1.672], [0.131, 2.849, 1.608], [1.78, 10.706, 3.89], [10.379, 6.298, 4.304], [4.744, 2.553, 3.119], [1.946, 1.373, 2.013], [3.358, 5.274, 10.986], [1.869, 8.236, 3.186], [10.603, 3.367, 9.406], [4.23, 11.294, 11.013], [5.211, 9.387, 0.939], [8.988, 0.588, 10.938], [6.12, 8.083, 10.434], [3.52, 9.124, 9.631], [3.983, 2.97, 9.781], [1.186, 8.691, 5.678], [10.25, 4.483, 2.808], [11.01, 2.103, 7.161], [9.271, 8.821, 6.053], [2.116, 3.079, 0.385], [6.092, 2.878, 8.281], [2.443, 7.092, 9.342], [8.621, 3.281, 7.614], [8.029, 9.77, 10.541], [11.015, 7.308, 7.489], [0.471, 10.517, 1.689], [0.826, 5.36, 10.325], [1.806, 0.745, 6.489], [4.276, 11.192, 6.35], [9.998, 0.861, 2.874], [9.239, 10.139, 1.245], [8.568, 6.558, 7.139], [5.428, 6.178, 5.982], [3.338, 0.258, 8.657], [10.152, 9.731, 3.74], [3.717, 2.406, 7.221], [10.668, 11.056, 6.022], [5.765, 7.087, 3.792], [3.461, 6.276, 2.634], [9.74, 5.842, 9.422], [5.553, 7.039, 1.172], [7.151, 2.066, 10.78], [7.089, 1.633, 6.281], [3.194, 10.383, 1.687], [8.031, 1.08, 8.789], [10.101, 4.505, 0.461], [8.192, 10.95, 5.063], [2.821, 6.199, 6.345]], "Si": [[5.382, 1.053, 3.145], [4.555, 3.304, 8.28], [2.09, 6.257, 10.703], [0.302, 1.1, 6.05], [9.585, 10.181, 5.209], [1.885, 11.073, 2.292], [3.262, 0.852, 7.16], [2.112, 9.202, 4.461], [7.999, 8.03, 6.795], [9.978, 6.126, 7.828], [4.232, 6.173, 7.064], [3.491, 3.683, 11.142], [10.295, 10.638, 2.357], [4.232, 10.57, 9.559], [10.622, 4.752, 10.26], [7.816, 1.224, 4.91], [5.071, 6.338, 2.542], [10.221, 3.323, 7.817], [2.004, 6.89, 2.328], [6.881, 9.234, 9.557], [7.442, 2.195, 7.759]], "Zn": [[1.515, 7.184, 7.103], [5.507, 1.522, 0.02], [10.888, 7.654, 5.377]]}}, "run_times": ["melt and quench on the learned potential PET-MAD-S 1.6 (with VASP's single points, to correct its pressure), 6 runs (99 to 101 atoms): 3,593 to 8,481 s each on 4 vCPUs (AMD EPYC, Intel Xeon).", "r²SCAN+rVV10 relaxation in VASP, 6 runs (99 to 101 atoms): 670 to 1,212 s each on 16 vCPUs (AMD EPYC, Intel Xeon).", "r²SCAN response to a field in VASP, 4 runs (99 to 101 atoms): 991 to 2,190 s each on 16 vCPUs (AMD EPYC, Intel Xeon).", "r²SCAN+rVV10 force constants in VASP, 4 runs (99 to 101 atoms): 915 to 1,296 s each on 16 vCPUs (Intel Xeon).", "r²SCAN+rVV10 elastic constants in VASP, 5 runs (99 to 101 atoms): 2,158 to 2,965 s each on 16 vCPUs (AMD EPYC, Intel Xeon).", "HSE06 levels in VASP, 4 runs (99 to 101 atoms): 145 to 199 s each on 16 vCPUs (AMD EPYC, Intel Xeon).", "r²SCAN optical spectrum in VASP, 4 runs (99 to 101 atoms): 432 to 825 s each on 16 vCPUs (AMD EPYC, Intel Xeon).", "r²SCAN response to a field in VASP (again, by damped steps, as the Born charges had missed their sum rule), 3 runs (99 to 101 atoms): 1,603 to 3,248 s each on 16 vCPUs (AMD EPYC, Intel Xeon).", "r²SCAN+rVV10 elastic constants in VASP, with no result: 2,060 s on 16 vCPUs (Intel Xeon)."]}